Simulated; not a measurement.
{"formula": "Rb2SrRu2O7", "space_group": "I4/mmm", "property": "magnetic ground state among collinear orders", "method": {"name": "r²SCAN", "program": "dft", "known_error": "On insulators without a U in our tests, it told rightly whether a magnet has a net moment or is an antiferromagnet in 124 of 135, missed measured ordered moments by 0.4 μB on average, and gave an order to 9 of 22 that really have none. Its competing phases and elements may have used any of our builds. Put on one zero, their energies agreed within 0.13 meV per atom in nine of ten, but about one magnetic run in fifty ended in another state."}, "notes": ["The moments are spins alone, and a site's is that within a sphere whose radius is about 0.4 of its atom's shortest bond. That holds only a third to three quarters of a 4d or 5d ion's spin.", "A label such as O2 counts that element's sites, in the structure's order."], "caution": "Some of these results are doubtful; see the notes after them.", "values": {"magnetic_order": "antiferromagnetic", "kind_of_order_is_decided_in_this_method": true, "net_moment_μB_per_formula_unit": 0.0, "site_moments_μB": {"Ru": [1.26, -1.26], "O2": [0.35, -0.35]}, "list_of_orders": [{"order": "the ground state's order (spins opposed in all of the Ru–Ru pairs at 3.94 Å, all at 4.07 Å and half at 7.47 Å)", "energy_meV_per_magnetic_atom": -103}, {"order": "spins opposed in all of the Ru–Ru pairs at 3.94 Å, none at 4.07 Å and half at 7.47 Å", "energy_meV_per_magnetic_atom": -86}, {"order": "spins opposed in half of the Ru–Ru pairs at 3.94 Å, all at 4.07 Å and half at 7.47 Å", "energy_meV_per_magnetic_atom": -63}, {"order": "spins opposed in half of the Ru–Ru pairs at 3.94 Å, none at 4.07 Å and half at 7.47 Å", "energy_meV_per_magnetic_atom": -38}, {"order": "parallel spins", "energy_meV_per_magnetic_atom": 0}]}, "structure": {"cell": {"a": 3.922, "c": 22.034}, "sites": [["Rb", "4e", 0, 0, 0.1892], ["Sr", "2a", 0, 0, 0], ["Ru", "4e", 0, 0, 0.4081], ["O", "2b", 0, 0, 0.5], ["O", "4e", 0, 0, 0.3248], ["O", "8g", 0, 0.5, 0.0849]], "relaxed_in": "r²SCAN", "starting_structure": "a calculated one from the Alexandria database"}, "ground_state": {"method": "r²SCAN", "program": "dft", "energy_above_hull_meV_per_atom": 2}, "notes_on_the_results": {"notes": ["By their coarse meshes of k-points, the list's energies can be several meV off.", "Spins are opposed in all of the Ru–Ru pairs at 3.92 Å and in all at 4.05 Å. The pairs that O bridges at over 140° are Ru–O–Ru at 3.92 Å (171°) and 4.05 Å (180°), all opposed.", "This is the lowest state found from nine collinear starts. The list's distances and energies, per Ru, are from rougher runs with fewer k-points, on the structure relaxed from parallel spins. With the two compared states relaxed and with the full k-points, this state lies 111 meV per Ru below parallel spins. The list leaves out further states, from −30 up. In the list, the state at 0 is a metal.", "Without a U, the gap in r²SCAN of a compound with moments on an open d shell can be several times too narrow.", "The ground state leaves out spin–orbit coupling, which is strong on Ru, and can change or remove the moments, and with them the order and any gap."]}}